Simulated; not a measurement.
{"title": "AsH₃(g) + Cl* → AsH₂* + HCl(g), at a surface Ga atom at the trench's edge on GaAs(001)-β2(2×4)", "sort": "exchange with a surface group", "process": "epitaxy on GaAs from the vapour, or its doping, pretreatment or contamination", "equation": "AsH₃(g) + Cl* → AsH₂* + HCl(g)", "surface": "GaAs(001)-β2(2×4): two As dimers on top and one in a trench. It is clean but for the reacting site. The site is a threefold atom at the trench's edge and the dimer atom that it bears (Ga and As), of which the first bears Cl and the second H. The step takes place at the first of those two atoms. In the equation, * marks a group on the surface.", "molecules": ["arsine"], "series": [{"series": "exchange with a surface group, as the reaction changes (crystal: GaAs; face: (001)-β2(2×4); cover of the other sites: none; other atom's group: H; at a surface Ga atom at the trench's edge)", "what_changes": "the reaction", "here": "AsH₃(g) + Cl* → AsH₂* + HCl(g)"}, {"series": "exchange with a surface group, as the crystal changes (reaction: AsH₃(g) + Cl* → AsH₂* + HCl(g); face: (001)-β2(2×4); cover of the other sites: none; site: a threefold atom at the trench's edge and the dimer atom that it bears; other atom's group: H)", "what_changes": "the crystal", "here": "GaAs, at a surface Ga atom at the trench's edge"}], "method": {"slab": "The slab has 7 atomic layers, and was built at the bulk's r²SCAN+rVV10 lattice constants. Its lowest two layers are held, as is the underside's ending of H on three dangling bonds in four. The top's reconstruction and cover were chosen, and weren't tested against others. For this record DFT relaxed all but the 56 held atoms of the slab's 126 (Ga₄₄As₅₆H₂₅Cl), in a periodic cell of 15.97 by 15.97 Å at 90° (2.55 nm²) that is 25 Å high.", "dft": "Plane-wave PAW DFT in our DFT code, with a cutoff of 510 eV (around which the plane waves fade out), the single k-point (0.25, 0.25), Gaussian smearing of 0.02 eV and a dipole correction. Each gas is one molecule in a box, at the same cutoff. Structures were converged on r²SCAN+rVV10's own forces, to 0.03 eV/Å unless a doubt says otherwise, by our optimiser, in which a learned potential only chooses the next point. Each energy is then a single point with a search for lower electronic states, magnetic ones included. The values in HSE06-D3(BJ), rev-vdW-DF2, RPBE and ωB97M-V are such single points on r²SCAN+rVV10's structures, and not those methods' own minima or saddles. RPBE has no dispersion term, so can put a state that dispersion binds, as it does a large adsorbed molecule, far too high.", "search": "Paths were searched with the potential PET-MAD (PET-MAD-S 1.6, learned from r²SCAN without spin), with D3(BJ) added. From 2 choices of reacting atoms it relaxed 80 poses with the bonds half made, tried to climb from 11 of them to saddles, and drove the bonds from 10 other starts, and found 9 paths, repeats included. A first search, which drew the gas to the group's own site, gave a higher path. This one drew it to the bare atoms beside that site. One of the lowest paths was then tried in DFT. A lower path, or another reaction altogether, may exist. Any barrier between the gas and the path's start wasn't searched for in DFT.", "zero_point_terms": "They are harmonic, from the vibrations of 13 atoms at and around the reacting bonds, with all the others held. Each is for r²SCAN+rVV10's own states, and needn't suit a method whose value is between others.", "warnings": "The optimiser's points go through the program's interface for dynamics, which can warn of a trajectory's energy whenever the search jumps to an unrelated structure. A real change of electronic state at a given structure shows against its single point, and is then listed as a doubt."}, "known_errors": ["This sort of step hasn't been checked against measurements. Where 17 of our saddles' energies from the gas were set against experiments, mostly for small molecules on silicon and metals, r²SCAN+rVV10 was off by 0.38 eV on average (70% of their mean size), and too low in 16. On the same structures the error was 0.30 eV (55%) in rev-vdW-DF2, 0.28 eV (51%) in RPBE.", "In 94 random steps of this kind, a second search with two to four times the tries found a path more than 0.1 eV lower, or one with no barrier, in 6, where barriers averaged 1.0 eV. Six slower ones hadn't ended, and neither search can find a mechanism that wasn't among its routes.", "On our structures, mostly of non-metals, VASP's single points repeated 133 of r²SCAN+rVV10's barriers to 0.008 eV on average (1% of their mean size), and 159 reaction energies to 0.012 eV (1%). A finer k-mesh moved such values by under 0.01 eV on average (under 1%), and by 0.17 eV at most.", "Energies are electronic ones, extrapolated to no smearing, with no zero-point, thermal or entropy terms and no spin–orbit coupling. They hold for this slab and coverage, and the slab's size wasn't varied for this case."], "doubts": ["Some of these results are doubtful; see the notes after them."], "reacting_bonds": {"site_and_mechanism": "the molecule's H atom bonds to the surface group's Cl atom, and the rest of the molecule stays on the surface", "bonds_to_form": ["H128–Cl126"], "bonds_to_break": ["As127–H128"], "pairs_that_the_search_drew_together": ["As127–Ga17"], "bonds_free_to_break_or_stay": ["Ga14–Cl126"]}, "outcome": "No saddle was found. The atoms were dragged into the product's bonding, and fell out of it when they were let go. So as far as it was followed, the step needs only the rise to the products apart. The rest of the way to the gas wasn't calculated.", "values": [{"quantity": "rise with no saddle", "definition": "The energy of the products apart less that of the path's start. r²SCAN+rVV10 found no saddle on the way. The other methods didn't test for one.", "eV": {"r²SCAN+rVV10": 1.8, "HSE06-D3(BJ)": 1.85, "rev-vdW-DF2": 1.53, "RPBE": 1.12, "ωB97M-V": 1.85}, "agreement": "The slab's 4 methods with dispersion span 0.32 eV, or 18% of r²SCAN+rVV10's value.", "zero_point_term_to_add_eV": {"r²SCAN+rVV10": -0.09}}, {"quantity": "adsorption energy", "definition": "The energy of the path's start less that of the reactants apart. It's negative where the gas binds, before it reacts. Only places near the reacting sites were searched.", "eV": {"r²SCAN+rVV10": -0.8, "HSE06-D3(BJ)": -0.98, "rev-vdW-DF2": -0.6, "RPBE": -0.08, "ωB97M-V": -0.83}, "agreement": "The slab's 4 methods with dispersion agree on the sign, and span 0.38 eV, or 48% of r²SCAN+rVV10's value. RPBE, without dispersion, has the same sign as r²SCAN+rVV10.", "zero_point_term_to_add_eV": {"r²SCAN+rVV10": 0.07}}, {"quantity": "reaction energy", "definition": "The energy of the products apart less that of the reactants apart. It's negative where the step releases energy. The surface after was relaxed from this path's end, and may not be in its lowest form.", "eV": {"r²SCAN+rVV10": 1.0, "HSE06-D3(BJ)": 0.87, "rev-vdW-DF2": 0.93, "RPBE": 1.04, "ωB97M-V": 1.03}, "agreement": "The slab's 4 methods with dispersion agree on the sign, and span 0.16 eV, or 16% of r²SCAN+rVV10's value. RPBE, without dispersion, has the same sign as r²SCAN+rVV10.", "zero_point_term_to_add_eV": {"r²SCAN+rVV10": -0.02}}, {"quantity": "reaction energy to the lowest product found", "definition": "The same equation's energy, to the lowest product of a separate search over sites and conformers, which a learned potential proposed and DFT relaxed. This case's series take this value. In it Ga11 is bonded to As2, As23 and As27; Ga14 is bonded to As127, As31, As27 and As4; As127 is bonded to H129, H130 and Ga14.", "eV": {"r²SCAN+rVV10": 0.46, "HSE06-D3(BJ)": 0.31, "rev-vdW-DF2": 0.41, "RPBE": 0.51, "ωB97M-V": 0.45}, "agreement": "The slab's 4 methods with dispersion agree on the sign, and span 0.15 eV, or 33% of r²SCAN+rVV10's value. RPBE, without dispersion, has the same sign as r²SCAN+rVV10."}], "states": {"about": "All of these are r²SCAN+rVV10's, unless a key names another method. An atom's number is its place in the cell, and a bonded neighbour is any atom within about 1.3 times the sum of the covalent radii, which at a saddle can be a mere contact. Energies count from the surface before the step, with any arriving gas far away. Stiff vibrations are the harmonic ones above 1300 cm⁻¹, of the atoms around the reacting bonds alone. Bader's charges are left out where their basins were doubtful, and on a slab with covalent bonds between like atoms, where their signs can mislead. Löwdin's are on another scale, and are too positive by the electrons that their orbitals miss, as their mean shows. A slab's gap and edges are those of the whole thin slab at its k-points, surface states and underside included, so they aren't the material's own. Those points omit Γ, so they can overstate even the slab's gap, and serve only to compare states. Where a molecule has no bound empty level, its LUMO is a state of its box. The dipole is the whole cell's, and is positive where its positive end is on top.", "in_order": [{"state": "the surface before the step", "is": "a minimum", "lengths_Å": {"Ga14–Cl126": 2.18}, "stiff_vibrations_per_cm": [2203], "bonded_neighbours_Å": {"Ga14": "Cl126 2.18, As31 2.44, As27 2.48, As4 2.49", "Ga17": "As6 2.40, As31 2.40, As35 2.44", "Cl126": "Ga14 2.18"}, "loewdin_charges_e": {"Ga14": 0.28, "Ga17": 0.24, "Cl126": -0.28, "mean of all atoms": 0.03}, "gap_eV": {"r²SCAN+rVV10": 1.56, "HSE06-D3(BJ)": 2.0}, "band_edges_from_the_vacuum_eV": {"r²SCAN+rVV10": {"highest_filled": -5.32, "lowest_empty": -3.76}, "HSE06-D3(BJ)": {"highest_filled": -5.54, "lowest_empty": -3.54}}, "dipole_e_Å": -0.81}, {"state": "the arriving gas", "is": "a molecule of AsH₃", "lengths_Å": {"As127–H128": 1.52}, "stiff_vibrations_per_cm": [2189, 2204, 2204], "bonded_neighbours_Å": {"As127": "H130 1.52, H129 1.52, H128 1.52", "H128": "As127 1.52"}, "loewdin_charges_e": {"As127": 0.09, "H128": 0.03, "mean of all atoms": 0.04}, "homo_lumo_gap_eV": {"r²SCAN+rVV10": 6.79, "HSE06-D3(BJ)": 6.85}}, {"state": "the path's start", "is": "a minimum", "energy_eV": -0.8, "lengths_Å": {"H128–Cl126": 3.29, "As127–H128": 1.5, "As127–Ga17": 2.61, "Ga14–Cl126": 2.2}, "stiff_vibrations_per_cm": [2197, 2225, 2258, 2275], "bonded_neighbours_Å": {"Ga14": "Cl126 2.20, As31 2.43, As27 2.47, As4 2.49", "Ga17": "As31 2.42, As6 2.45, As35 2.48, As127 2.61", "Cl126": "Ga14 2.20", "As127": "H130 1.50, H128 1.50, H129 1.50, Ga17 2.61", "H128": "As127 1.50"}, "loewdin_charges_e": {"Ga14": 0.26, "Ga17": 0.09, "Cl126": -0.31, "As127": 0.36, "H128": 0.06, "mean of all atoms": 0.03}, "gap_eV": {"r²SCAN+rVV10": 1.62, "HSE06-D3(BJ)": 2.06}, "dipole_e_Å": -0.52}, {"state": "the path's end", "is": "no minimum, but the point to which the atoms were dragged", "energy_eV": 0.83, "lengths_Å": {"H128–Cl126": 1.28, "As127–H128": 3.17, "As127–Ga17": 2.44, "Ga14–Cl126": 4.8}}, {"state": "the surface after the step", "is": "a minimum", "lengths_Å": {"As127–Ga17": 2.44}, "stiff_vibrations_per_cm": [2145, 2157, 2199], "bonded_neighbours_Å": {"Ga14": "As31 2.37, As27 2.42, As4 2.45", "Ga17": "As127 2.44, As6 2.49, As31 2.49, As35 2.53", "As127": "H130 1.52, H129 1.52, Ga17 2.44"}, "loewdin_charges_e": {"Ga14": 0.26, "Ga17": 0.09, "As127": -0.04, "mean of all atoms": 0.03}, "gap_eV": {"r²SCAN+rVV10": 1.37, "HSE06-D3(BJ)": 1.82}, "band_edges_from_the_vacuum_eV": {"r²SCAN+rVV10": {"highest_filled": -5.28, "lowest_empty": -3.91}, "HSE06-D3(BJ)": {"highest_filled": -5.5, "lowest_empty": -3.67}}, "dipole_e_Å": -0.75}, {"state": "the leaving gas", "is": "a molecule of HCl", "lengths_Å": {"H128–Cl126": 1.28}, "stiff_vibrations_per_cm": [2974], "bonded_neighbours_Å": {"Cl126": "H128 1.28", "H128": "Cl126 1.28"}, "loewdin_charges_e": {"Cl126": -0.19, "H128": 0.28, "mean of all atoms": 0.05}, "homo_lumo_gap_eV": {"r²SCAN+rVV10": 7.77, "HSE06-D3(BJ)": 8.29}}]}, "structures": {"about": "Positions in Å of the reacting groups and the atoms that hold them, with the vacuum along +z. The slab is periodic in its plane, so two bonded atoms may be printed a cell apart. The minima and saddles are r²SCAN+rVV10's.", "the path's start": "As4 8.00 6.85 15.22; As6 7.98 9.30 15.60; Ga14 10.04 6.13 13.99; Ga17 9.73 9.83 13.97; As27 10.09 3.98 12.77; As31 10.13 8.00 12.44; As35 10.08 11.97 12.77; Cl126 11.78 6.28 15.34; As127 11.74 9.83 15.64; H128 11.44 9.13 16.93; H129 12.09 11.18 16.18; H130 13.11 9.29 15.35", "the surface after the step": "As4 7.95 6.86 15.23; As6 7.96 9.29 15.62; Ga14 9.70 6.12 13.69; Ga17 9.97 9.84 14.25; As27 10.11 3.93 12.75; As31 10.14 8.10 12.47; As35 10.07 11.92 12.81; As127 11.78 9.61 15.86; H129 11.16 10.73 16.69; H130 12.73 10.57 15.16"}, "notes_on_the_results": {"doubts": ["This path's product lies 0.5 eV above the lowest that was found in r²SCAN+rVV10, so the rise to it is this path's alone, and the step's may be far lower."]}, "run_times": ["relaxations with the learned potential PET-MAD and D3(BJ) (126 atoms): 34 s on 8 vCPUs (AMD EPYC).", "search for the step's paths with the learned potential PET-MAD and D3(BJ), 2 runs (130 atoms): 1,067 to 2,713 s each on 16 vCPUs (AMD EPYC, Intel Xeon).", "r²SCAN+rVV10 relaxation in our DFT code, with the learned potential PET-MAD choosing the steps, 12 runs (126 to 130 atoms): 108 to 268 s each on 16 vCPUs (AMD EPYC, Intel Xeon).", "r²SCAN+rVV10 single point in our DFT code, with a search for lower electronic states, 17 runs (126 to 130 atoms): 194 to 551 s each on 16 vCPUs (AMD EPYC, Intel Xeon).", "r²SCAN+rVV10 relaxation of a molecule in our DFT code, with the learned potential PET-MAD choosing the steps, 3 runs (2 to 4 atoms): 12 to 18 s each on 8 vCPUs (AMD EPYC).", "r²SCAN+rVV10 single point of a molecule in our DFT code, with a search for lower electronic states, 3 runs (2 to 4 atoms): 15 to 22 s each on 8 vCPUs (AMD EPYC, AMD EPYC 9755, Intel Xeon).", "r²SCAN+rVV10 search for saddles and their ends in our DFT code, with the learned potential PET-MAD choosing the steps, 2 runs (130 atoms): 3,056 to 3,532 s each on 16 vCPUs (Intel Xeon).", "rev-vdW-DF2 single point of a molecule in our DFT code, with a search for lower electronic states, 3 runs (2 to 4 atoms): 10 to 38 s each on 8 vCPUs (AMD EPYC, Intel Xeon).", "RPBE single point of a molecule in our DFT code, with a search for lower electronic states, 3 runs (2 to 4 atoms): 6 to 8 s each on 8 vCPUs (AMD EPYC, Intel Xeon).", "HSE06-D3(BJ) single point of a molecule in our DFT code, with a search for lower electronic states, 3 runs (2 to 4 atoms): 10 to 41 s each on 8 vCPUs (AMD EPYC, AMD EPYC 9755, Intel Xeon).", "ωB97M-V single point of a molecule in our DFT code, with a search for lower electronic states, 3 runs (2 to 4 atoms): 29 to 44 s each on 8 vCPUs (AMD EPYC, Intel Xeon).", "rev-vdW-DF2 single point in our DFT code, with a search for lower electronic states, 2 runs (126 to 128 atoms): 174 to 265 s each on 16 vCPUs (AMD EPYC, Intel Xeon).", "RPBE single point in our DFT code, with a search for lower electronic states, 2 runs (126 to 128 atoms): 190 to 261 s each on 16 vCPUs (Intel Xeon).", "HSE06-D3(BJ) single point in our DFT code, with a search for lower electronic states, 2 runs (126 to 128 atoms): 37 to 45 s each on one H100.", "ωB97M-V single point in our DFT code, with a search for lower electronic states, 2 runs (126 to 128 atoms): 103 s each on one H100.", "rev-vdW-DF2 single points on 4 structures in our DFT code, with a search for lower electronic states (130 atoms): 645 s on 16 vCPUs (AMD EPYC).", "RPBE single points on 4 structures in our DFT code, with a search for lower electronic states (130 atoms): 662 s on 16 vCPUs (Intel Xeon 6975P-C).", "HSE06-D3(BJ) single points on 4 structures in our DFT code, with a search for lower electronic states (130 atoms): 172 s on one H100.", "ωB97M-V single points on 4 structures in our DFT code, with a search for lower electronic states (130 atoms): 457 s on one H100.", "r²SCAN+rVV10 force constants by finite differences in our DFT code, 8 runs (126 to 130 atoms): 878 to 4,778 s each on 16 vCPUs (AMD EPYC, Intel Xeon, Intel Xeon 6975P-C).", "r²SCAN+rVV10 force constants by finite differences in our DFT code, 3 runs (2 to 4 atoms): 21 to 38 s each on 8 vCPUs (AMD EPYC, Intel Xeon).", "rev-vdW-DF2 single points on 2 structures in our DFT code, with a search for lower electronic states (130 atoms): 367 s on 16 vCPUs (AMD EPYC).", "RPBE single points on 2 structures in our DFT code, with a search for lower electronic states (130 atoms): 332 s on 16 vCPUs (AMD EPYC).", "a run of our DFT code that needed more memory, 2 runs (128 atoms): 1,148 to 1,300 s each on 16 vCPUs (AMD EPYC).", "HSE06-D3(BJ) single points on 2 structures in our DFT code, with a search for lower electronic states (130 atoms): 1,459 s on 32 vCPUs (AMD EPYC).", "ωB97M-V single points on 2 structures in our DFT code, with a search for lower electronic states (130 atoms): 6,800 s on 32 vCPUs (Intel Xeon).", "search for the lowest product with the learned potential PET-MAD and D3(BJ) (130 atoms): 165 s on 16 vCPUs (Intel Xeon)."]}